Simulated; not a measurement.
{"series": "Responses to fields and strains: HfO2 with n Te on cation sites, in a cell of 32 formula units, stress-free", "what_changes": "the number n", "about": "These values are gathered from the members' own records, and the series may have further members that aren't given here. A pair of members is compared in the methods that have both. The methods disagree on it if two put it in opposite orders, each by more than any stated margin, and it's otherwise too close to tell if one is within that margin. Signs are counted likewise. A percentage is null where the mean size is within the margin. Agreement between methods doesn't show that they're right.", "quantities": [{"quantity": "the polar phase's mean static permittivity", "methods_and_checks": ["DFT, for one domain at 0 K, from structures that the learned potential PET-MAD proposed. Each functional has its own relaxations. Against measurements, the static permittivity of stress-free cells in r²SCAN+rVV10 had errors of −31 to +145% (8 values) in HfO2 and its alloys and −11 to +27% (6 values) in ZrO2 and its alloys."], "members": [{"member": "n = 0 (Hf32O64)", "r²SCAN+rVV10": 20.9, "r²SCAN": 21.6, "PBEsol": 22.3, "LDA": 21.1, "HSE06": 20.8}, {"member": "n = 1 (Hf31TeO64)", "r²SCAN+rVV10": 21.8, "r²SCAN": 22.5, "PBEsol": 23.2, "LDA": 22.0, "HSE06": 21.5}, {"member": "n = 2 (Hf30Te2O64)", "r²SCAN+rVV10": 22.2, "r²SCAN": 22.9, "PBEsol": 23.8, "LDA": 22.6, "HSE06": 21.9}, {"member": "n = 4 (Hf28Te4O64)", "r²SCAN+rVV10": 25.5, "r²SCAN": 26.9, "PBEsol": 26.4, "LDA": 24.9, "HSE06": 29.1}], "agreement": {"margin": 0.2, "all methods": {"on_each_member's_sign": {"agree": 4, "disagree": 0}, "on_each_pair's_order": {"agree": 6, "disagree": 0}}, "r²SCAN against r²SCAN+rVV10": {"on_each_member's_sign": {"agree": 4, "disagree": 0}, "on_each_pair's_order": {"agree": 6, "disagree": 0}, "mean_difference": 0.875, "mean_absolute_difference_as_percent_of_the_mean_size": 3.9, "mean_absolute_difference_in_changes_between_members_as_percent_of_their_mean_size": 14.8}, "PBEsol against r²SCAN+rVV10": {"on_each_member's_sign": {"agree": 4, "disagree": 0}, "on_each_pair's_order": {"agree": 6, "disagree": 0}, "mean_difference": 1.33, "mean_absolute_difference_as_percent_of_the_mean_size": 5.9, "mean_absolute_difference_in_changes_between_members_as_percent_of_their_mean_size": 14.8}, "LDA against r²SCAN+rVV10": {"on_each_member's_sign": {"agree": 4, "disagree": 0}, "on_each_pair's_order": {"agree": 6, "disagree": 0}, "mean_difference": 0.05, "mean_absolute_difference_as_percent_of_the_mean_size": 1.5, "mean_absolute_difference_in_changes_between_members_as_percent_of_their_mean_size": 21.1}, "HSE06 against r²SCAN+rVV10": {"on_each_member's_sign": {"agree": 4, "disagree": 0}, "on_each_pair's_order": {"agree": 6, "disagree": 0}, "mean_difference": 0.725, "mean_absolute_difference_as_percent_of_the_mean_size": 4.8, "mean_absolute_difference_in_changes_between_members_as_percent_of_their_mean_size": 83.8}}}, {"quantity": "the polar phase's e33, in C/m²", "methods_and_checks": ["DFT, for one domain at 0 K, from structures that the learned potential PET-MAD proposed. Each functional has its own relaxations. Signs are for an axis along the polarisation, as counted from the fluorite structure. This quantity wasn't checked against measurements in HfO2 or ZrO2."], "members": [{"member": "n = 0 (Hf32O64)", "r²SCAN+rVV10": -1.4, "r²SCAN": -1.27, "PBEsol": -1.34, "LDA": -1.47, "HSE06": -1.3}, {"member": "n = 1 (Hf31TeO64)", "r²SCAN+rVV10": -1.23, "r²SCAN": -1.12, "PBEsol": -1.21, "LDA": -1.34, "HSE06": -1.13}, {"member": "n = 2 (Hf30Te2O64)", "r²SCAN+rVV10": -1.04, "r²SCAN": -0.94, "PBEsol": -1.06, "LDA": -1.19, "HSE06": -0.95}, {"member": "n = 4 (Hf28Te4O64)", "r²SCAN+rVV10": -0.78, "r²SCAN": -0.65, "PBEsol": -0.83, "LDA": -0.98, "HSE06": -0.56}], "agreement": {"margin": 0.015, "all methods": {"on_each_member's_sign": {"agree": 4, "disagree": 0}, "on_each_pair's_order": {"agree": 6, "disagree": 0}}, "r²SCAN against r²SCAN+rVV10": {"on_each_member's_sign": {"agree": 4, "disagree": 0}, "on_each_pair's_order": {"agree": 6, "disagree": 0}, "mean_difference": 0.117, "mean_absolute_difference_as_percent_of_the_mean_size": 10.6, "mean_absolute_difference_in_changes_between_members_as_percent_of_their_mean_size": 5.4}, "PBEsol against r²SCAN+rVV10": {"on_each_member's_sign": {"agree": 4, "disagree": 0}, "on_each_pair's_order": {"agree": 6, "disagree": 0}, "mean_difference": 0.0025, "mean_absolute_difference_as_percent_of_the_mean_size": 3.4, "mean_absolute_difference_in_changes_between_members_as_percent_of_their_mean_size": 18.0}, "LDA against r²SCAN+rVV10": {"on_each_member's_sign": {"agree": 4, "disagree": 0}, "on_each_pair's_order": {"agree": 6, "disagree": 0}, "mean_difference": -0.133, "mean_absolute_difference_as_percent_of_the_mean_size": 11.9, "mean_absolute_difference_in_changes_between_members_as_percent_of_their_mean_size": 21.0}, "HSE06 against r²SCAN+rVV10": {"on_each_member's_sign": {"agree": 4, "disagree": 0}, "on_each_pair's_order": {"agree": 6, "disagree": 0}, "mean_difference": 0.128, "mean_absolute_difference_as_percent_of_the_mean_size": 11.5, "mean_absolute_difference_in_changes_between_members_as_percent_of_their_mean_size": 19.0}}}, {"quantity": "the polar phase's d33 with its plane clamped, in pm/V", "methods_and_checks": ["DFT, for one domain at 0 K, from structures that the learned potential PET-MAD proposed. Each functional has its own relaxations. Signs are for an axis along the polarisation, as counted from the fluorite structure. This quantity wasn't checked against measurements in HfO2 or ZrO2."], "members": [{"member": "n = 0 (Hf32O64)", "r²SCAN+rVV10": -3.42, "r²SCAN": -3.1, "PBEsol": -3.42, "LDA": -3.64, "HSE06": -3.11}, {"member": "n = 1 (Hf31TeO64)", "r²SCAN+rVV10": -3.1, "r²SCAN": -2.8, "PBEsol": -3.17, "LDA": -3.38, "HSE06": -2.8}, {"member": "n = 2 (Hf30Te2O64)", "r²SCAN+rVV10": -2.69, "r²SCAN": -2.42, "PBEsol": -2.84, "LDA": -3.06, "HSE06": -2.43}, {"member": "n = 4 (Hf28Te4O64)", "r²SCAN+rVV10": -2.12, "r²SCAN": -1.77, "PBEsol": -2.35, "LDA": -2.64, "HSE06": -1.52}], "agreement": {"margin": 0.05, "all methods": {"on_each_member's_sign": {"agree": 4, "disagree": 0}, "on_each_pair's_order": {"agree": 6, "disagree": 0}}, "r²SCAN against r²SCAN+rVV10": {"on_each_member's_sign": {"agree": 4, "disagree": 0}, "on_each_pair's_order": {"agree": 6, "disagree": 0}, "mean_difference": 0.31, "mean_absolute_difference_as_percent_of_the_mean_size": 10.9, "mean_absolute_difference_in_changes_between_members_as_percent_of_their_mean_size": 6.0}, "PBEsol against r²SCAN+rVV10": {"on_each_member's_sign": {"agree": 4, "disagree": 0}, "on_each_pair's_order": {"agree": 6, "disagree": 0}, "mean_difference": -0.112, "mean_absolute_difference_as_percent_of_the_mean_size": 4.0, "mean_absolute_difference_in_changes_between_members_as_percent_of_their_mean_size": 17.9}, "LDA against r²SCAN+rVV10": {"on_each_member's_sign": {"agree": 4, "disagree": 0}, "on_each_pair's_order": {"agree": 6, "disagree": 0}, "mean_difference": -0.348, "mean_absolute_difference_as_percent_of_the_mean_size": 12.3, "mean_absolute_difference_in_changes_between_members_as_percent_of_their_mean_size": 23.0}, "HSE06 against r²SCAN+rVV10": {"on_each_member's_sign": {"agree": 4, "disagree": 0}, "on_each_pair's_order": {"agree": 6, "disagree": 0}, "mean_difference": 0.368, "mean_absolute_difference_as_percent_of_the_mean_size": 13.0, "mean_absolute_difference_in_changes_between_members_as_percent_of_their_mean_size": 23.9}}}, {"quantity": "the tetragonal phase's mean static permittivity", "methods_and_checks": ["DFT, for one domain at 0 K, from structures that the learned potential PET-MAD proposed. Each functional has its own relaxations. Against measurements, the static permittivity of stress-free cells in r²SCAN+rVV10 had errors of −31 to +145% (8 values) in HfO2 and its alloys and −11 to +27% (6 values) in ZrO2 and its alloys."], "members": [{"member": "n = 0 (Hf32O64)", "r²SCAN+rVV10": 79.6, "r²SCAN": 122.1, "PBEsol": 85.4, "LDA": 56.2, "HSE06": 81.3}, {"member": "n = 1 (Hf31TeO64)", "note": "In r²SCAN+rVV10, r²SCAN, PBEsol and HSE06 the tetragonal cell has distorted with the cell's own period, and only 26 to 71% of the Hf and Zr that could have eight bonds keep them. That can halve its permittivity. The other methods are in a less distorted form. In r²SCAN+rVV10 the tetragonal cell would deform if it were wholly free, so its permittivity is only that of a held cell. The other methods weren't tested for that. The tetragonal phase's ions don't respond linearly to fields of ±1 MV/cm in r²SCAN+rVV10, so its linear values may hold only for much smaller ones. The tetragonal phase's atoms moved further after its cell was relaxed, which leaves a stress of 0.8 GPa in r²SCAN+rVV10.", "PBEsol": 34.7, "LDA": 59.6, "HSE06": 28.1}, {"member": "n = 2 (Hf30Te2O64)", "note": "In every method the tetragonal cell has distorted with the cell's own period, and only 43 to 53% of the Hf and Zr that could have eight bonds keep them. That can halve its permittivity.", "r²SCAN+rVV10": 35.4, "r²SCAN": 36.8, "PBEsol": 36.7, "LDA": 35.8, "HSE06": 36.0}, {"member": "n = 4 (Hf28Te4O64)", "note": "In every method the tetragonal cell has distorted with the cell's own period, and only 11 to 39% of the Hf and Zr that could have eight bonds keep them. That can halve its permittivity.", "r²SCAN+rVV10": 31.7, "r²SCAN": 35.5, "PBEsol": 46.9, "LDA": 43.7, "HSE06": 34.3}]}, {"quantity": "the monoclinic phase's mean static permittivity", "methods_and_checks": ["DFT, for one domain at 0 K, from structures that the learned potential PET-MAD proposed. Each functional has its own relaxations. Against measurements, the static permittivity of stress-free cells in r²SCAN+rVV10 had errors of −31 to +145% (8 values) in HfO2 and its alloys and −11 to +27% (6 values) in ZrO2 and its alloys."], "members": [{"member": "n = 0 (Hf32O64)", "r²SCAN+rVV10": 17.3, "r²SCAN": 17.6, "PBEsol": 18.2, "LDA": 17.5, "HSE06": 17.0}, {"member": "n = 1 (Hf31TeO64)", "r²SCAN+rVV10": 17.9, "r²SCAN": 18.3, "PBEsol": 19.0, "LDA": 18.2, "HSE06": 17.5}, {"member": "n = 2 (Hf30Te2O64)", "r²SCAN+rVV10": 18.4, "r²SCAN": 18.7, "PBEsol": 19.6, "LDA": 18.8, "HSE06": 17.8}, {"member": "n = 4 (Hf28Te4O64)", "r²SCAN+rVV10": 21.0, "r²SCAN": 21.4, "PBEsol": 22.0, "LDA": 21.1, "HSE06": 21.0}], "agreement": {"margin": 0.2, "all methods": {"on_each_member's_sign": {"agree": 4, "disagree": 0}, "on_each_pair's_order": {"agree": 6, "disagree": 0}}, "r²SCAN against r²SCAN+rVV10": {"on_each_member's_sign": {"agree": 4, "disagree": 0}, "on_each_pair's_order": {"agree": 6, "disagree": 0}, "mean_difference": 0.35, "mean_absolute_difference_as_percent_of_the_mean_size": 1.9, "mean_absolute_difference_in_changes_between_members_as_percent_of_their_mean_size": 3.4}, "PBEsol against r²SCAN+rVV10": {"on_each_member's_sign": {"agree": 4, "disagree": 0}, "on_each_pair's_order": {"agree": 6, "disagree": 0}, "mean_difference": 1.05, "mean_absolute_difference_as_percent_of_the_mean_size": 5.6, "mean_absolute_difference_in_changes_between_members_as_percent_of_their_mean_size": 8.6}, "LDA against r²SCAN+rVV10": {"on_each_member's_sign": {"agree": 4, "disagree": 0}, "on_each_pair's_order": {"agree": 6, "disagree": 0}, "mean_difference": 0.25, "mean_absolute_difference_as_percent_of_the_mean_size": 1.3, "mean_absolute_difference_in_changes_between_members_as_percent_of_their_mean_size": 8.6}, "HSE06 against r²SCAN+rVV10": {"on_each_member's_sign": {"agree": 4, "disagree": 0}, "on_each_pair's_order": {"agree": 6, "disagree": 0}, "mean_difference": -0.325, "mean_absolute_difference_as_percent_of_the_mean_size": 1.7, "mean_absolute_difference_in_changes_between_members_as_percent_of_their_mean_size": 16.4}}}]}